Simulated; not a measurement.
{"series": "A free film of a compound in the phase polar orthorhombic (Pca2₁) with (011) faces, 8 layers of cations thick, at its crystal's own lattice, with 1 × (F⁻ added on the polarisation's positive face and O replaced by F on its negative one) in the cell", "what_changes": "the compound", "about": "These values are gathered from the members' own records, and the series may have further members that aren't given here. A pair of members is compared in the methods that have both. The methods disagree on it if two put it in opposite orders, each by more than any stated margin, and it's otherwise too close to tell if one is within that margin. Signs are counted likewise. A percentage is null where the mean size is within the margin. Agreement between methods doesn't show that they're right.", "quantities": [{"quantity": "the mean surface energy of its two faces, against free HF and H2O at 0 K, in J/m²", "methods_and_checks": ["Single points, in VASP unless another code is named, on r²SCAN+rVV10 structures that the learned potential PET-MAD searched, at 0 K with static nuclei. One-shot HSE06 is HSE06's energy and levels on r²SCAN+rVV10's orbitals, without self-consistency. It hasn't been checked against measurements. A search with twice the effort, from another seed, found a lower form, by over 0.02 J/m², in 3 of 34 films with an ending or moved ions that keep their phase. The largest gain was 0.09 J/m², or 8% of their mean surface energy. The records give the forms so found, but a film with no such start may have missed as much."], "members": [{"member": "HfO2", "note": "The bare film that its change counts from is only metastable, 0.36 J/m² over one that has left the phase, in r²SCAN+rVV10.", "r²SCAN+rVV10": 1.265, "r²SCAN": 1.017, "PBEsol": 0.954, "LDA": 1.14, "one-shot HSE06": 0.911, "HSE06": 0.906}, {"member": "ZrO2", "note": "The bare film that its change counts from is only metastable, 0.37 J/m² over one that has left the phase, in r²SCAN+rVV10.", "r²SCAN+rVV10": 1.121, "r²SCAN": 0.894, "PBEsol": 0.846, "LDA": 1.031, "one-shot HSE06": 0.818, "HSE06": 0.815}, {"member": "Hf0.5Zr0.5O2", "note": "The bare film that its change counts from is only metastable, 0.35 J/m² over one that has left the phase, in r²SCAN+rVV10.", "r²SCAN+rVV10": 1.183, "r²SCAN": 0.946, "PBEsol": 0.892, "LDA": 1.075, "one-shot HSE06": 0.857, "HSE06": 0.854}], "agreement": {"margin": 0.02, "all methods": {"on_each_member's_sign": {"agree": 3, "disagree": 0}, "on_each_pair's_order": {"agree": 3, "disagree": 0}}, "r²SCAN against r²SCAN+rVV10": {"on_each_member's_sign": {"agree": 3, "disagree": 0}, "on_each_pair's_order": {"agree": 3, "disagree": 0}, "mean_difference": -0.237, "mean_absolute_difference_as_percent_of_the_mean_size": 19.9, "mean_absolute_difference_in_changes_between_members_as_percent_of_their_mean_size": 14.6}, "PBEsol against r²SCAN+rVV10": {"on_each_member's_sign": {"agree": 3, "disagree": 0}, "on_each_pair's_order": {"agree": 3, "disagree": 0}, "mean_difference": -0.292, "mean_absolute_difference_as_percent_of_the_mean_size": 24.6, "mean_absolute_difference_in_changes_between_members_as_percent_of_their_mean_size": 25.0}, "LDA against r²SCAN+rVV10": {"on_each_member's_sign": {"agree": 3, "disagree": 0}, "on_each_pair's_order": {"agree": 3, "disagree": 0}, "mean_difference": -0.108, "mean_absolute_difference_as_percent_of_the_mean_size": 9.1, "mean_absolute_difference_in_changes_between_members_as_percent_of_their_mean_size": 24.3}, "one-shot HSE06 against r²SCAN+rVV10": {"on_each_member's_sign": {"agree": 3, "disagree": 0}, "on_each_pair's_order": {"agree": 3, "disagree": 0}, "mean_difference": -0.328, "mean_absolute_difference_as_percent_of_the_mean_size": 27.5, "mean_absolute_difference_in_changes_between_members_as_percent_of_their_mean_size": 35.4}, "HSE06 against r²SCAN+rVV10": {"on_each_member's_sign": {"agree": 3, "disagree": 0}, "on_each_pair's_order": {"agree": 3, "disagree": 0}, "mean_difference": -0.331, "mean_absolute_difference_as_percent_of_the_mean_size": 27.9, "mean_absolute_difference_in_changes_between_members_as_percent_of_their_mean_size": 36.8}}}, {"quantity": "the film's energy over the compound's usual crystal, against free HF and H2O at 0 K, in meV per cation", "methods_and_checks": ["Single points, in VASP unless another code is named, on r²SCAN+rVV10 structures that the learned potential PET-MAD searched, at 0 K with static nuclei. One-shot HSE06 is HSE06's energy and levels on r²SCAN+rVV10's orbitals, without self-consistency. It hasn't been checked against measurements. A search with twice the effort, from another seed, found a lower form, by over 0.02 J/m², in 3 of 34 films with an ending or moved ions that keep their phase. The largest gain was 0.09 J/m², or 8% of their mean surface energy. The records give the forms so found, but a film with no such start may have missed as much."], "members": [{"member": "HfO2", "note": "The bare film that its change counts from is only metastable, 0.36 J/m² over one that has left the phase, in r²SCAN+rVV10.", "r²SCAN+rVV10": 411.4, "r²SCAN": 356.2, "PBEsol": 336.3, "LDA": 378.8, "one-shot HSE06": 335.9, "HSE06": 335.1}, {"member": "ZrO2", "note": "The bare film that its change counts from is only metastable, 0.37 J/m² over one that has left the phase, in r²SCAN+rVV10.", "r²SCAN+rVV10": 365.7, "r²SCAN": 313.7, "PBEsol": 302.1, "LDA": 344.5, "one-shot HSE06": 303.8, "HSE06": 303.4}, {"member": "Hf0.5Zr0.5O2", "note": "The bare film that its change counts from is only metastable, 0.35 J/m² over one that has left the phase, in r²SCAN+rVV10.", "r²SCAN+rVV10": 384.7, "r²SCAN": 331.3, "PBEsol": 316.0, "LDA": 357.6, "one-shot HSE06": 316.6, "HSE06": 316.2}], "agreement": {"margin": 3.0, "all methods": {"on_each_member's_sign": {"agree": 3, "disagree": 0}, "on_each_pair's_order": {"agree": 3, "disagree": 0}}, "r²SCAN against r²SCAN+rVV10": {"on_each_member's_sign": {"agree": 3, "disagree": 0}, "on_each_pair's_order": {"agree": 3, "disagree": 0}, "mean_difference": -53.5, "mean_absolute_difference_as_percent_of_the_mean_size": 13.8, "mean_absolute_difference_in_changes_between_members_as_percent_of_their_mean_size": 7.0}, "PBEsol against r²SCAN+rVV10": {"on_each_member's_sign": {"agree": 3, "disagree": 0}, "on_each_pair's_order": {"agree": 3, "disagree": 0}, "mean_difference": -69.1, "mean_absolute_difference_as_percent_of_the_mean_size": 17.9, "mean_absolute_difference_in_changes_between_members_as_percent_of_their_mean_size": 25.2}, "LDA against r²SCAN+rVV10": {"on_each_member's_sign": {"agree": 3, "disagree": 0}, "on_each_pair's_order": {"agree": 3, "disagree": 0}, "mean_difference": -27.0, "mean_absolute_difference_as_percent_of_the_mean_size": 7.0, "mean_absolute_difference_in_changes_between_members_as_percent_of_their_mean_size": 24.9}, "one-shot HSE06 against r²SCAN+rVV10": {"on_each_member's_sign": {"agree": 3, "disagree": 0}, "on_each_pair's_order": {"agree": 3, "disagree": 0}, "mean_difference": -68.5, "mean_absolute_difference_as_percent_of_the_mean_size": 17.7, "mean_absolute_difference_in_changes_between_members_as_percent_of_their_mean_size": 29.8}, "HSE06 against r²SCAN+rVV10": {"on_each_member's_sign": {"agree": 3, "disagree": 0}, "on_each_pair's_order": {"agree": 3, "disagree": 0}, "mean_difference": -69.0, "mean_absolute_difference_as_percent_of_the_mean_size": 17.8, "mean_absolute_difference_in_changes_between_members_as_percent_of_their_mean_size": 30.6}}}, {"quantity": "the film's gap, in eV", "methods_and_checks": ["Single points, in VASP unless another code is named, on r²SCAN+rVV10 structures that the learned potential PET-MAD searched, at 0 K with static nuclei. One-shot HSE06 is HSE06's energy and levels on r²SCAN+rVV10's orbitals, without self-consistency. The crystals' ionisation energies in HSE06, one-shot or self-consistent, against 9 from photoemission on oxides and GaN: 7% off on average (our mark is 10%), and 3 are too large in size; the changes between them are 71% off (mark 50%), and 24 of 27 go the right way. This missed our marks. A search with twice the effort, from another seed, found a lower form, by over 0.02 J/m², in 3 of 34 films with an ending or moved ions that keep their phase. The largest gain was 0.09 J/m², or 8% of their mean surface energy. The records give the forms so found, but a film with no such start may have missed as much. One-shot gaps are wider than self-consistent ones by 10% in TiO2, 32% in CeO2, and within 5% of them in our other compounds that had both."], "members": [{"member": "HfO2", "note": "The bare film that its change counts from is only metastable, 0.36 J/m² over one that has left the phase, in r²SCAN+rVV10.", "r²SCAN+rVV10": 4.26, "one-shot HSE06": 5.46, "HSE06": 5.2}, {"member": "ZrO2", "note": "The bare film that its change counts from is only metastable, 0.37 J/m² over one that has left the phase, in r²SCAN+rVV10.", "r²SCAN+rVV10": 3.93, "one-shot HSE06": 5.13, "HSE06": 4.92}, {"member": "Hf0.5Zr0.5O2", "note": "The bare film that its change counts from is only metastable, 0.35 J/m² over one that has left the phase, in r²SCAN+rVV10.", "r²SCAN+rVV10": 4.12, "one-shot HSE06": 5.33, "HSE06": 5.12}], "agreement": {"margin": 0.05, "all methods": {"on_each_member's_sign": {"agree": 3, "disagree": 0}, "on_each_pair's_order": {"agree": 3, "disagree": 0}}, "one-shot HSE06 against r²SCAN+rVV10": {"on_each_member's_sign": {"agree": 3, "disagree": 0}, "on_each_pair's_order": {"agree": 3, "disagree": 0}, "mean_difference": 1.2, "mean_absolute_difference_as_percent_of_the_mean_size": 29.3, "mean_absolute_difference_in_changes_between_members_as_percent_of_their_mean_size": 3.0}, "HSE06 against r²SCAN+rVV10": {"on_each_member's_sign": {"agree": 3, "disagree": 0}, "on_each_pair's_order": {"agree": 3, "disagree": 0}, "mean_difference": 0.977, "mean_absolute_difference_as_percent_of_the_mean_size": 23.8, "mean_absolute_difference_in_changes_between_members_as_percent_of_their_mean_size": 18.2}}}, {"quantity": "the crystal's ionisation energy through the film's faces, as their mean, in eV", "methods_and_checks": ["Single points, in VASP unless another code is named, on r²SCAN+rVV10 structures that the learned potential PET-MAD searched, at 0 K with static nuclei. One-shot HSE06 is HSE06's energy and levels on r²SCAN+rVV10's orbitals, without self-consistency. The crystals' ionisation energies in HSE06, one-shot or self-consistent, against 9 from photoemission on oxides and GaN: 7% off on average (our mark is 10%), and 3 are too large in size; the changes between them are 71% off (mark 50%), and 24 of 27 go the right way. This missed our marks. A search with twice the effort, from another seed, found a lower form, by over 0.02 J/m², in 3 of 34 films with an ending or moved ions that keep their phase. The largest gain was 0.09 J/m², or 8% of their mean surface energy. The records give the forms so found, but a film with no such start may have missed as much. One-shot gaps are wider than self-consistent ones by 10% in TiO2, 32% in CeO2, and within 5% of them in our other compounds that had both."], "members": [{"member": "HfO2", "note": "The bare film that its change counts from is only metastable, 0.36 J/m² over one that has left the phase, in r²SCAN+rVV10.", "r²SCAN+rVV10": 7.7, "one-shot HSE06": 8.45, "HSE06": 8.46}, {"member": "ZrO2", "note": "The bare film that its change counts from is only metastable, 0.37 J/m² over one that has left the phase, in r²SCAN+rVV10.", "r²SCAN+rVV10": 7.51, "one-shot HSE06": 8.26, "HSE06": 8.27}, {"member": "Hf0.5Zr0.5O2", "note": "The bare film that its change counts from is only metastable, 0.35 J/m² over one that has left the phase, in r²SCAN+rVV10.", "r²SCAN+rVV10": 7.61, "one-shot HSE06": 8.36, "HSE06": 8.36}], "agreement": {"margin": 0.05, "all methods": {"on_each_member's_sign": {"agree": 3, "disagree": 0}, "on_each_pair's_order": {"agree": 3, "disagree": 0}}, "one-shot HSE06 against r²SCAN+rVV10": {"on_each_member's_sign": {"agree": 3, "disagree": 0}, "on_each_pair's_order": {"agree": 3, "disagree": 0}, "mean_difference": 0.75, "mean_absolute_difference_as_percent_of_the_mean_size": 9.9, "mean_absolute_difference_in_changes_between_members_as_percent_of_their_mean_size": 0.0}, "HSE06 against r²SCAN+rVV10": {"on_each_member's_sign": {"agree": 3, "disagree": 0}, "on_each_pair's_order": {"agree": 3, "disagree": 0}, "mean_difference": 0.757, "mean_absolute_difference_as_percent_of_the_mean_size": 9.9, "mean_absolute_difference_in_changes_between_members_as_percent_of_their_mean_size": 5.3}}}, {"quantity": "the energy of the change from the bare film, against free HF and H2O at 0 K, in eV for each pair of charges", "methods_and_checks": ["Single points, in VASP unless another code is named, on r²SCAN+rVV10 structures that the learned potential PET-MAD searched, at 0 K with static nuclei. One-shot HSE06 is HSE06's energy and levels on r²SCAN+rVV10's orbitals, without self-consistency. It hasn't been checked against measurements. A search with twice the effort, from another seed, found a lower form, by over 0.02 J/m², in 3 of 34 films with an ending or moved ions that keep their phase. The largest gain was 0.09 J/m², or 8% of their mean surface energy. The records give the forms so found, but a film with no such start may have missed as much."], "members": [{"member": "HfO2", "note": "The bare film that its change counts from is only metastable, 0.36 J/m² over one that has left the phase, in r²SCAN+rVV10.", "r²SCAN+rVV10": -4.13, "r²SCAN": -4.04, "PBEsol": -3.706, "LDA": -3.895, "one-shot HSE06": -3.799, "HSE06": -3.787}, {"member": "ZrO2", "note": "The bare film that its change counts from is only metastable, 0.37 J/m² over one that has left the phase, in r²SCAN+rVV10.", "r²SCAN+rVV10": -3.853, "r²SCAN": -3.762, "PBEsol": -3.434, "LDA": -3.64, "one-shot HSE06": -3.539, "HSE06": -3.542}, {"member": "Hf0.5Zr0.5O2", "note": "The bare film that its change counts from is only metastable, 0.35 J/m² over one that has left the phase, in r²SCAN+rVV10.", "r²SCAN+rVV10": -3.985, "r²SCAN": -3.89, "PBEsol": -3.558, "LDA": -3.757, "one-shot HSE06": -3.645, "HSE06": -3.637}], "agreement": {"margin": 0.03, "all methods": {"on_each_member's_sign": {"agree": 3, "disagree": 0}, "on_each_pair's_order": {"agree": 3, "disagree": 0}}, "r²SCAN against r²SCAN+rVV10": {"on_each_member's_sign": {"agree": 3, "disagree": 0}, "on_each_pair's_order": {"agree": 3, "disagree": 0}, "mean_difference": 0.092, "mean_absolute_difference_as_percent_of_the_mean_size": 2.3, "mean_absolute_difference_in_changes_between_members_as_percent_of_their_mean_size": 1.8}, "PBEsol against r²SCAN+rVV10": {"on_each_member's_sign": {"agree": 3, "disagree": 0}, "on_each_pair's_order": {"agree": 3, "disagree": 0}, "mean_difference": 0.423, "mean_absolute_difference_as_percent_of_the_mean_size": 10.6, "mean_absolute_difference_in_changes_between_members_as_percent_of_their_mean_size": 2.9}, "LDA against r²SCAN+rVV10": {"on_each_member's_sign": {"agree": 3, "disagree": 0}, "on_each_pair's_order": {"agree": 3, "disagree": 0}, "mean_difference": 0.225, "mean_absolute_difference_as_percent_of_the_mean_size": 5.6, "mean_absolute_difference_in_changes_between_members_as_percent_of_their_mean_size": 7.9}, "one-shot HSE06 against r²SCAN+rVV10": {"on_each_member's_sign": {"agree": 3, "disagree": 0}, "on_each_pair's_order": {"agree": 3, "disagree": 0}, "mean_difference": 0.328, "mean_absolute_difference_as_percent_of_the_mean_size": 8.2, "mean_absolute_difference_in_changes_between_members_as_percent_of_their_mean_size": 9.4}, "HSE06 against r²SCAN+rVV10": {"on_each_member's_sign": {"agree": 3, "disagree": 0}, "on_each_pair's_order": {"agree": 3, "disagree": 0}, "mean_difference": 0.334, "mean_absolute_difference_as_percent_of_the_mean_size": 8.4, "mean_absolute_difference_in_changes_between_members_as_percent_of_their_mean_size": 13.4}}}, {"quantity": "the mean surface stress, in N/m", "methods_and_checks": ["Single points, in VASP unless another code is named, on r²SCAN+rVV10 structures that the learned potential PET-MAD searched, at 0 K with static nuclei. One-shot HSE06 is HSE06's energy and levels on r²SCAN+rVV10's orbitals, without self-consistency. It hasn't been checked against measurements. A search with twice the effort, from another seed, found a lower form, by over 0.02 J/m², in 3 of 34 films with an ending or moved ions that keep their phase. The largest gain was 0.09 J/m², or 8% of their mean surface energy. The records give the forms so found, but a film with no such start may have missed as much."], "members": [{"member": "HfO2", "note": "The bare film that its change counts from is only metastable, 0.36 J/m² over one that has left the phase, in r²SCAN+rVV10.", "r²SCAN+rVV10": 1.87}, {"member": "ZrO2", "note": "The bare film that its change counts from is only metastable, 0.37 J/m² over one that has left the phase, in r²SCAN+rVV10.", "r²SCAN+rVV10": 1.72}, {"member": "Hf0.5Zr0.5O2", "note": "The bare film that its change counts from is only metastable, 0.35 J/m² over one that has left the phase, in r²SCAN+rVV10.", "r²SCAN+rVV10": 1.68}]}, {"quantity": "the vacuum's level beside the polarisation's negative face, over that beside its positive one, in eV", "methods_and_checks": ["Single points, in VASP unless another code is named, on r²SCAN+rVV10 structures that the learned potential PET-MAD searched, at 0 K with static nuclei. One-shot HSE06 is HSE06's energy and levels on r²SCAN+rVV10's orbitals, without self-consistency. It hasn't been checked against measurements. A search with twice the effort, from another seed, found a lower form, by over 0.02 J/m², in 3 of 34 films with an ending or moved ions that keep their phase. The largest gain was 0.09 J/m², or 8% of their mean surface energy. The records give the forms so found, but a film with no such start may have missed as much."], "members": [{"member": "HfO2", "note": "The bare film that its change counts from is only metastable, 0.36 J/m² over one that has left the phase, in r²SCAN+rVV10.", "r²SCAN+rVV10": -2.07, "r²SCAN": -2.08, "PBEsol": -1.93, "LDA": -1.9}, {"member": "ZrO2", "note": "The bare film that its change counts from is only metastable, 0.37 J/m² over one that has left the phase, in r²SCAN+rVV10.", "r²SCAN+rVV10": -1.96, "r²SCAN": -1.97, "PBEsol": -1.83, "LDA": -1.81}, {"member": "Hf0.5Zr0.5O2", "note": "The bare film that its change counts from is only metastable, 0.35 J/m² over one that has left the phase, in r²SCAN+rVV10.", "r²SCAN+rVV10": -2.03, "r²SCAN": -2.04, "PBEsol": -1.9, "LDA": -1.87}], "agreement": {"margin": 0.05, "all methods": {"on_each_member's_sign": {"agree": 3, "disagree": 0}, "on_each_pair's_order": {"agree": 2, "disagree": 0, "too_close_to_tell": 1}}, "r²SCAN against r²SCAN+rVV10": {"on_each_member's_sign": {"agree": 3, "disagree": 0}, "on_each_pair's_order": {"agree": 2, "disagree": 0, "too_close_to_tell": 1}, "mean_difference": -0.01, "mean_absolute_difference_as_percent_of_the_mean_size": 0.5, "mean_absolute_difference_in_changes_between_members_as_percent_of_their_mean_size": 0.0}, "PBEsol against r²SCAN+rVV10": {"on_each_member's_sign": {"agree": 3, "disagree": 0}, "on_each_pair's_order": {"agree": 2, "disagree": 0, "too_close_to_tell": 1}, "mean_difference": 0.133, "mean_absolute_difference_as_percent_of_the_mean_size": 6.6, "mean_absolute_difference_in_changes_between_members_as_percent_of_their_mean_size": 9.1}, "LDA against r²SCAN+rVV10": {"on_each_member's_sign": {"agree": 3, "disagree": 0}, "on_each_pair's_order": {"agree": 2, "disagree": 0, "too_close_to_tell": 1}, "mean_difference": 0.16, "mean_absolute_difference_as_percent_of_the_mean_size": 7.9, "mean_absolute_difference_in_changes_between_members_as_percent_of_their_mean_size": 18.2}}}, {"quantity": "the polar shift in the film's middle, as a percentage of the crystal's", "methods_and_checks": ["Single points, in VASP unless another code is named, on r²SCAN+rVV10 structures that the learned potential PET-MAD searched, at 0 K with static nuclei. One-shot HSE06 is HSE06's energy and levels on r²SCAN+rVV10's orbitals, without self-consistency. It hasn't been checked against measurements. A search with twice the effort, from another seed, found a lower form, by over 0.02 J/m², in 3 of 34 films with an ending or moved ions that keep their phase. The largest gain was 0.09 J/m², or 8% of their mean surface energy. The records give the forms so found, but a film with no such start may have missed as much."], "members": [{"member": "HfO2", "note": "The bare film that its change counts from is only metastable, 0.36 J/m² over one that has left the phase, in r²SCAN+rVV10.", "r²SCAN+rVV10": 105.0}, {"member": "ZrO2", "note": "The bare film that its change counts from is only metastable, 0.37 J/m² over one that has left the phase, in r²SCAN+rVV10.", "r²SCAN+rVV10": 105.0}, {"member": "Hf0.5Zr0.5O2", "note": "The bare film that its change counts from is only metastable, 0.35 J/m² over one that has left the phase, in r²SCAN+rVV10.", "r²SCAN+rVV10": 104.0}]}]}